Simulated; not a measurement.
{"material": "amorphous SiO₂/largely crystalline HfO₂ with an oxide layer of 75% B and 25% Ba", "family": "dipole layers between amorphous silica and largely crystalline hafnia", "design": {"dopant": "B", "codopant": "Ba", "share": 25}, "added_cations_1e14_per_cm2": {"B": 5.44, "Ba": 1.81}, "method": "Learned potentials made this structure. NEP89 quenched the two films, and PET-MAD relaxed them, and then, with every mass set to 25 u, melted the middle of the stack at 5000 K, held it at 3200 K for 4.5 ps, cooled it to 1400 K in 9 ps and then to 100 K, and relaxed it. r²SCAN at 500 eV (PAW, Γ point, dipole correction) then relaxed it for up to 12 steps, towards 0.12 eV/Å. Atoms tagged 0 stayed where the potentials put them, and those tagged 2 moved as one body. The undoped stacks' and crystalline oxides' values were calculated beforehand in the DFT code, with the same PAW files. A threshold shift is the vacuum step of a blank, which is the same stack with a layer of HfO₂, less this stack's.", "check_against_measurements": "This method missed its check: for six elements, differences between mean shifts were 0.32 V off, where 0.25 was allowed and predicting no change gives 0.44. That supports a large change's direction, and not its size. The other quantities are unchecked. No measured shift was compared for B. No measured shift was compared for Ba.", "limits": "There is no silicon channel, gate metal or fixed charge, and the layer was put at the interface by hand. The potentials have no explicit long-range electrostatics. PET-MAD's energies favour large dipoles more than r²SCAN's do, so it probably exaggerates differences between layers. The slab's free faces can set its gap. The melt's height is fixed by an assumed volume for each oxide, which the added thickness mostly repeats.", "note": "This is one small glass. Its step scatters from glass to glass by 0.6 to 1.2 V, depending on the layer, so only the mean of many is a prediction. A state's shares are as the DFT code divides it among the atoms, and another division would give other shares.", "zero_of_the_shifts": "The blank only adds HfO₂ to HfO₂, which should shift nothing, yet its vacuum step lies 0.26 ± 0.05 V from that of the stack with no layer, for an unknown cause. So the zero of these shifts is unsure by about that much, and those from the blank were mostly more negative than the measured ones.", "threshold_shift_of_all_cells_V": {"mean": -0.662, "standard_error": 0.083, "cells": 128, "mean_from_the_stack_with_no_layer": -0.397}, "r2SCAN": {"vacuum_step_hafnia_less_silica_eV": -0.849, "slab_gap_eV": 4.165, "highest_filled_state_shares": {"O": 0.94, "Si": 0.0, "Hf": 0.02, "Ba": 0.02, "B": 0.03}, "lowest_empty_state_shares": {"O": 0.4, "Si": 0.0, "Hf": 0.6, "Ba": 0.0, "B": 0.0}, "threshold_shift_V": -0.574, "largest_force_left_eV_per_angstrom": 1.979, "dopants": {"B": {"effective_coordination_number": 2.97, "oxygen_bond_angstrom": 1.375, "share_of_its_oxygens_on_Si": 0.41, "share_of_its_oxygens_on_Hf": 0.47}, "Ba": {"effective_coordination_number": 6.8, "oxygen_bond_angstrom": 2.848, "share_of_its_oxygens_on_Si": 0.15, "share_of_its_oxygens_on_Hf": 0.77}}, "Si_O_Si_bridges": 44, "oxygens_on_one_Si": 8, "O_O_bonds": 0}, "structure_from_the_learned_potentials": {"cell_angstrom": [10.5, 10.5, 29.0], "elements": "O O Si O O O O O O Si Si O Si Si Si O O O Si O O O Si O O O Si Si O O Si O O O Si O Si O O Si O O O O O Si O Si O Si Si O O Si Si Si O O O O O Si O O O O Si Si O O O O Hf Hf O Hf O O Hf O Hf O O Hf Hf O Hf O Hf O O O O O O Hf O O O O O Hf O Hf O O Hf Hf O O Hf O O O O O O O O O Hf O O O O Hf O O Hf Hf Hf O O Hf O Hf Hf O O O O O Hf O Ba O B B O O O B B B O O O Ba O O O B O", "tags": "1000010001111101010001000001111010010001110111011001110010010001001010101112121211112221212222111111221111212121222121221211221211112222222211221111111111111111111", "positions_angstrom": [[5.304, 4.573, 10.217], [2.27, 1.735, 8.448], [4.449, 5.534, 6.25], [8.019, 7.15, 5.258], [8.524, 3.012, 6.482], [10.15, 5.227, 10.49], [5.318, 6.712, 5.509], [0.569, 9.319, 8.698], [6.514, 10.289, 7.748], [2.942, 0.757, 9.628], [2.048, 8.054, 11.861], [5.713, 8.544, 9.678], [1.23, 1.801, 11.72], [3.71, 0.213, 14.801], [6.81, 8.898, 8.565], [8.339, 2.986, 13.456], [5.598, 1.404, 5.885], [8.321, 9.051, 9.198], [6.651, 0.181, 6.15], [6.735, 7.722, 7.455], [9.37, 0.597, 7.901], [4.319, 0.835, 13.394], [8.494, 4.187, 7.595], [1.124, 5.967, 8.373], [9.398, 8.479, 6.948], [2.342, 7.92, 7.226], [1.857, 1.486, 6.86], [9.617, 3.7, 10.252], [4.28, 1.003, 10.566], [2.265, 7.005, 13.069], [7.323, 3.117, 12.214], [7.057, 4.287, 8.295], [4.043, 4.878, 12.492], [2.818, 5.676, 6.156], [5.484, 4.293, 8.64], [2.48, 2.794, 12.008], [4.62, 2.615, 6.383], [8.17, 0.663, 5.713], [8.886, 5.684, 7.178], [5.139, 8.385, 11.176], [1.161, 9.278, 12.425], [5.607, 6.893, 11.688], [1.88, 10.378, 6.628], [3.524, 8.461, 11.318], [0.059, 2.642, 11.013], [1.047, 5.909, 9.991], [4.791, 5.529, 7.845], [2.561, 4.395, 12.087], [5.715, 9.703, 11.96], [1.972, 9.331, 7.861], [1.638, 6.504, 6.907], [8.143, 3.413, 10.851], [3.49, 1.314, 15.949], [5.371, 5.278, 11.679], [9.27, 1.555, 6.578], [6.573, 7.714, 5.836], [1.197, 7.378, 10.652], [0.367, 1.914, 6.301], [4.869, 4.063, 5.65], [6.309, 1.868, 12.005], [4.868, 2.918, 7.984], [9.285, 6.987, 6.296], [3.149, 9.836, 8.853], [6.551, 4.545, 12.543], [9.59, 3.572, 8.623], [6.321, 9.27, 5.363], [5.121, 0.748, 11.979], [9.541, 9.507, 8.204], [1.742, 0.677, 10.694], [3.066, 2.214, 6.063], [2.246, 5.001, 10.605], [0.346, 6.641, 5.905], [4.75, 4.282, 19.599], [8.298, 4.576, 19.516], [10.258, 0.592, 20.111], [3.148, 0.742, 22.205], [6.706, 0.574, 20.103], [8.398, 9.834, 21.726], [5.059, 9.81, 19.613], [6.647, 7.429, 23.74], [9.754, 2.376, 17.347], [4.9, 5.598, 17.996], [10.137, 5.678, 20.039], [6.593, 1.974, 18.428], [10.148, 5.99, 22.216], [3.144, 4.616, 23.69], [8.401, 3.325, 23.313], [7.02, 8.837, 18.955], [4.899, 8.577, 23.311], [9.907, 8.427, 20.014], [1.399, 7.106, 21.924], [4.896, 1.861, 21.92], [4.898, 7.108, 21.922], [3.146, 9.866, 23.673], [8.299, 6.232, 18.161], [8.618, 9.965, 19.583], [3.064, 3.074, 19.654], [1.334, 2.719, 17.808], [8.358, 0.918, 18.081], [1.741, 7.934, 18.98], [10.146, 7.428, 23.739], [3.148, 5.989, 22.216], [3.147, 0.216, 19.93], [1.297, 4.125, 19.481], [1.733, 0.029, 17.773], [9.905, 3.304, 19.269], [6.647, 5.992, 22.214], [3.176, 1.689, 17.913], [10.152, 2.176, 23.733], [8.642, 7.25, 14.962], [8.398, 8.58, 23.311], [1.408, 5.553, 18.077], [8.403, 4.584, 21.734], [1.402, 1.86, 21.914], [1.393, 9.832, 21.726], [7.876, 3.492, 17.739], [6.65, 9.872, 23.683], [4.574, 7.984, 19.066], [4.903, 9.833, 21.727], [10.153, 4.618, 23.691], [1.224, 9.728, 19.645], [3.148, 2.172, 23.74], [6.559, 5.838, 20.076], [0.271, 6.521, 14.281], [4.894, 4.582, 21.734], [4.897, 3.325, 23.315], [10.194, 9.431, 17.906], [6.648, 4.619, 23.684], [3.133, 6.724, 18.177], [6.374, 7.031, 18.4], [10.367, 7.089, 18.494], [3.192, 5.657, 20.047], [8.396, 7.109, 21.922], [10.15, 0.741, 22.207], [6.648, 2.178, 23.736], [1.398, 8.576, 23.311], [6.648, 0.743, 22.208], [3.15, 7.426, 23.742], [10.147, 9.87, 23.682], [8.399, 1.86, 21.92], [5.07, 0.484, 18.05], [6.6, 3.285, 19.929], [1.401, 3.324, 23.312], [1.398, 4.58, 21.731], [7.859, 9.627, 15.758], [2.283, 10.043, 14.359], [0.464, 10.37, 17.212], [1.331, 6.129, 13.587], [9.372, 3.204, 15.547], [3.553, 7.707, 16.467], [4.73, 9.49, 15.307], [4.699, 8.309, 16.071], [9.939, 7.019, 15.265], [1.432, 10.275, 13.321], [7.674, 1.535, 15.246], [10.415, 0.707, 16.334], [1.485, 4.814, 13.233], [7.406, 5.161, 15.407], [4.869, 2.968, 17.944], [5.94, 7.768, 16.455], [10.424, 7.187, 16.517], [8.48, 2.469, 14.765], [0.858, 1.014, 13.09]]}, "structure_after_r2SCAN": {"cell_angstrom": [10.5, 10.5, 29.0], "elements": "O O Si O O O O O O Si Si O Si Si Si O O O Si O O O Si O O O Si Si O O Si O O O Si O Si O O Si O O O O O Si O Si O Si Si O O Si Si Si O O O O O Si O O O O Si Si O O O O Hf Hf O Hf O O Hf O Hf O O Hf Hf O Hf O Hf O O O O O O Hf O O O O O Hf O Hf O O Hf Hf O O Hf O O O O O O O O O Hf O O O O Hf O O Hf Hf Hf O O Hf O Hf Hf O O O O O Hf O Ba O B B O O O B B B O O O Ba O O O B O", "tags": "1000010001111101010001000001111010010001110111011001110010010001001010101112121211112221212222111111221111212121222121221211221211112222222211221111111111111111111", "positions_angstrom": [[5.296, 4.576, 10.214], [2.27, 1.735, 8.448], [4.449, 5.534, 6.25], [8.019, 7.15, 5.258], [8.524, 3.012, 6.482], [10.18, 5.237, 10.487], [5.318, 6.712, 5.509], [0.569, 9.319, 8.698], [6.514, 10.289, 7.748], [2.933, 0.762, 9.595], [2.013, 8.051, 11.877], [5.707, 8.519, 9.668], [1.2, 1.806, 11.659], [3.73, 0.57, 14.561], [6.81, 8.898, 8.565], [8.257, 2.697, 13.304], [5.598, 1.404, 5.885], [8.318, 9.053, 9.193], [6.651, 0.181, 6.15], [6.735, 7.722, 7.455], [9.37, 0.597, 7.901], [4.261, 1.107, 13.108], [8.494, 4.187, 7.595], [1.124, 5.967, 8.373], [9.398, 8.479, 6.948], [2.342, 7.92, 7.226], [1.857, 1.486, 6.86], [9.622, 3.734, 10.234], [4.31, 1.067, 10.394], [2.151, 6.979, 13.072], [7.3, 3.113, 12.103], [7.057, 4.287, 8.295], [4.009, 4.876, 12.472], [2.818, 5.676, 6.156], [5.484, 4.293, 8.64], [2.446, 2.802, 11.914], [4.62, 2.615, 6.383], [8.17, 0.663, 5.713], [8.886, 5.684, 7.178], [5.109, 8.387, 11.162], [1.147, 9.285, 12.44], [5.586, 6.896, 11.7], [1.88, 10.378, 6.628], [3.498, 8.443, 11.338], [0.022, 2.608, 10.933], [1.06, 5.929, 9.984], [4.791, 5.529, 7.845], [2.534, 4.392, 12.04], [5.66, 9.748, 11.892], [1.972, 9.331, 7.861], [1.638, 6.504, 6.907], [8.137, 3.531, 10.8], [3.489, 1.769, 15.576], [5.346, 5.277, 11.677], [9.27, 1.555, 6.578], [6.573, 7.714, 5.836], [1.184, 7.399, 10.638], [0.367, 1.914, 6.301], [4.869, 4.063, 5.65], [6.342, 1.875, 11.74], [4.868, 2.918, 7.984], [9.285, 6.987, 6.296], [3.149, 9.836, 8.853], [6.528, 4.52, 12.53], [9.59, 3.572, 8.623], [6.321, 9.27, 5.363], [5.123, 0.813, 11.788], [9.541, 9.507, 8.204], [1.766, 0.652, 10.687], [3.066, 2.214, 6.063], [2.276, 5.026, 10.558], [0.346, 6.641, 5.905], [4.866, 4.816, 19.113], [8.414, 5.181, 19.045], [10.366, 1.165, 19.608], [3.256, 1.348, 21.702], [6.797, 1.177, 19.588], [8.506, 10.44, 21.223], [5.189, 10.422, 19.092], [6.754, 8.035, 23.236], [9.877, 2.977, 16.954], [5.047, 6.149, 17.539], [10.256, 6.299, 19.541], [6.694, 2.568, 17.743], [10.255, 6.596, 21.713], [3.252, 5.222, 23.187], [8.509, 3.931, 22.81], [7.123, 9.452, 18.406], [5.007, 9.183, 22.807], [10.05, 9.03, 19.513], [1.507, 7.712, 21.421], [5.004, 2.467, 21.416], [5.006, 7.714, 21.418], [3.253, 10.472, 23.17], [8.41, 6.867, 17.682], [8.696, 10.566, 19.114], [3.158, 3.65, 19.231], [1.441, 3.317, 17.37], [8.532, 1.558, 17.708], [1.842, 8.548, 18.357], [10.254, 8.034, 23.236], [3.256, 6.595, 21.713], [3.257, 0.825, 19.38], [1.408, 4.737, 19.025], [1.704, 0.629, 17.318], [10.024, 3.903, 18.86], [6.755, 6.598, 21.71], [3.227, 2.237, 17.524], [10.259, 2.782, 23.23], [8.644, 7.846, 14.518], [8.506, 9.186, 22.808], [1.504, 6.127, 17.573], [8.511, 5.19, 21.23], [1.51, 2.466, 21.411], [1.501, 10.438, 21.223], [8.05, 4.179, 17.288], [6.758, 10.478, 23.179], [4.679, 8.576, 18.546], [5.011, 10.439, 21.224], [10.26, 5.224, 23.188], [1.298, 10.276, 19.166], [3.256, 2.778, 23.236], [6.686, 6.432, 19.607], [-0.036, 6.443, 13.945], [5.001, 5.188, 21.231], [5.005, 3.931, 22.812], [10.174, 9.96, 17.348], [6.756, 5.225, 23.181], [3.235, 7.267, 17.7], [6.474, 7.616, 17.968], [10.466, 7.677, 17.952], [3.286, 6.239, 19.544], [8.504, 7.715, 21.419], [10.258, 1.347, 21.703], [6.756, 2.785, 23.232], [1.506, 9.182, 22.808], [6.756, 1.349, 21.705], [3.258, 8.032, 23.239], [10.255, 10.476, 23.178], [8.507, 2.466, 21.417], [5.206, 1.041, 17.516], [6.696, 3.856, 19.335], [1.508, 3.931, 22.809], [1.506, 5.187, 21.228], [7.94, 10.171, 15.38], [2.366, 10.224, 14.226], [0.459, 10.939, 16.728], [1.152, 6.095, 13.445], [9.358, 3.76, 15.149], [3.723, 8.067, 15.914], [4.887, 9.975, 15.009], [4.866, 8.722, 15.627], [9.891, 7.421, 14.806], [1.432, 10.345, 13.255], [7.395, 2.43, 15.613], [10.423, 1.296, 15.854], [1.392, 4.786, 13.118], [7.332, 5.743, 15.13], [4.897, 3.535, 17.438], [6.119, 8.2, 15.965], [10.535, 7.726, 15.956], [8.337, 2.944, 14.722], [0.765, 1.035, 13.006]]}, "run_times": ["melt and quench of 2 cells with the learned potential PET-MAD, 64 runs (163 atoms): 2,264 to 5,945 s each on 4 vCPUs (AMD EPYC, Intel Xeon).", "r²SCAN relaxation, 128 runs (163 atoms): 100 to 1,123 s each on 16 vCPUs (AMD EPYC, Intel Xeon).", "HSE06 single point, 4 runs (163 atoms): 363 to 443 s each on 16 vCPUs (AMD EPYC)."]}